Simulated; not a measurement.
{"formula": "Ba3Ho2Cu2PtO10", "space_group": "C2/m", "property": "altermagnetism and spin splitting", "method": {"name": "r²SCAN+U (U = 3 eV on Cu)", "program": "our DFT code", "known_error": "Its classing of a given order agreed with a second analysis for all 137 antiferromagnets in our tests, so it is as sure as the calculated order and structure."}, "notes": ["The class leaves out the moments of the 4f electrons that are held in the core, and so holds only while those have no order of their own.", "The values leave out spin–orbit coupling.", "The remaining notes are on the crystal's structure and ground state.", "Ho is calculated as trivalent, with its 4f electrons held in the core, so their moment and levels are left out. Its PAW file is pslibrary's, regenerated with an added f projector that was set by agreement with VASP.", "The ground state's band edges weren't searched for again with spin–orbit coupling, so its gap with that may be too wide. VASP's runs for spin–orbit coupling didn't start from the ground state's filling of the orbitals, and with a U they may have ended in others.", "In our tests on ten oxides and oxychlorides of divalent Cu, the gap in r²SCAN with a U missed measured ones by 0.4 eV on average, and was from 1.0 too narrow to 0.4 too wide.", "With spin–orbit coupling a gap in r²SCAN+U is usually too narrow, so it needn't be nearer the real one than the gap without.", "The ground state's values with spin–orbit coupling are our DFT code's without it, plus the changes that VASP finds in r²SCAN+U, since our DFT code can't add it with our PAW files that hold 4f electrons in the core.", "r²SCAN+U can choose the wrong magnetic order, or give one to a crystal that really has none.", "Where Cu is beyond divalent, the gap and the moments can be false: r²SCAN with a U gave both to LaCuO₃, whose films are paramagnetic metals (Wang et al., arXiv:2504.07369, 2025)."], "structure": {"cell": {"a": 12.464, "b": 5.811, "c": 7.364, "beta": 105.7}, "sites": [["Ba", "2a", 0, 0, 0], ["Ba", "4i", 0.1522, 0, 0.5374], ["Ho", "4i", 0.3107, 0, 0.1259], ["Cu", "4i", 0.4092, 0, 0.797], ["Pt", "2d", 0, 0.5, 0.5], ["O", "4i", 0.3333, 0, 0.4521], ["O", "8j", 0.0184, 0.2802, 0.7199], ["O", "8j", 0.1836, 0.2707, 0.1268]], "relaxed_in": "r²SCAN+U (U = 3 eV on Cu)", "starting_structure": "a calculated one from the Materials Project"}, "values": {"is_altermagnet_without_4f_moments": false, "largest_spin_moment_within_a_sphere_without_4f_moments_μB": 0.63}, "ground_state": {"method": "r²SCAN+U", "program": "our DFT code", "energy_above_hull_meV_per_atom": 0, "magnetic_order_without_4f_moments": "antiferromagnetic"}, "notes_on_the_results": {"notes": ["In the calculated order, spins are opposed in all of the Cu–Cu pairs at 3.23 Å. The real crystal's pattern can be another.", "It isn't an altermagnet, since an inversion takes one spin's atoms to the other's, which makes the two spins' bands the same at every k-point. None of the orders that were searched is one."]}}